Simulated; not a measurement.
{"material": "amorphous SiO₂/largely crystalline HfO₂ with an oxide layer of 75% Ti and 25% Lu", "family": "dipole layers between amorphous silica and largely crystalline hafnia", "design": {"dopant": "Ti", "codopant": "Lu", "share": 25}, "added_cations_1e14_per_cm2": {"Lu": 1.81, "Ti": 5.44}, "method": "Learned potentials made this structure. NEP89 quenched the two films, and PET-MAD relaxed them, and then, with every mass set to 25 u, melted the middle of the stack at 5000 K, held it at 3200 K for 4.5 ps, cooled it to 1400 K in 9 ps and then to 100 K, and relaxed it. r²SCAN at 500 eV (PAW, Γ point, dipole correction) then relaxed it for up to 12 steps, towards 0.12 eV/Å. Atoms tagged 0 stayed where the potentials put them, and those tagged 2 moved as one body. The undoped stacks' and crystalline oxides' values were calculated beforehand in the DFT code, with the same PAW files. A threshold shift is the vacuum step of a blank, which is the same stack with a layer of HfO₂, less this stack's.", "check_against_measurements": "This method missed its check: for six elements, differences between mean shifts were 0.32 V off, where 0.25 was allowed and predicting no change gives 0.44. That supports a large change's direction, and not its size. The other quantities are unchecked. No measured shift was compared for Lu. Measured with Ti alone, in other stacks: about +0.25 V for 1 nm of its oxide (Maeng et al., Applied Physics Letters 96, 082905, 2010).", "limits": "There is no silicon channel, gate metal or fixed charge, and the layer was put at the interface by hand. The potentials have no explicit long-range electrostatics. PET-MAD's energies favour large dipoles more than r²SCAN's do, so it probably exaggerates differences between layers. The slab's free faces can set its gap. The melt's height is fixed by an assumed volume for each oxide, which the added thickness mostly repeats.", "note": "This is one small glass. Its step scatters from glass to glass by 0.6 to 1.2 V, depending on the layer, so only the mean of many is a prediction. A state's shares are as the DFT code divides it among the atoms, and another division would give other shares.", "zero_of_the_shifts": "The blank only adds HfO₂ to HfO₂, which should shift nothing, yet its vacuum step lies 0.26 ± 0.05 V from that of the stack with no layer, for an unknown cause. So the zero of these shifts is unsure by about that much, and those from the blank were mostly more negative than the measured ones. This layer's mean shift is negative from the blank and positive from the stack with no layer, so the calculation doesn't show which way it moves a threshold.", "threshold_shift_of_all_cells_V": {"mean": -0.099, "standard_error": 0.064, "cells": 126, "mean_from_the_stack_with_no_layer": 0.167}, "r2SCAN": {"vacuum_step_hafnia_less_silica_eV": -0.945, "slab_gap_eV": 3.135, "highest_filled_state_shares": {"Si": 0.0, "O": 0.93, "Hf": 0.06, "Ti": 0.01, "Lu": 0.0}, "lowest_empty_state_shares": {"Si": 0.0, "O": 0.22, "Hf": 0.03, "Ti": 0.75, "Lu": 0.0}, "threshold_shift_V": -0.583, "largest_force_left_eV_per_angstrom": 17.543, "dopants": {"Lu": {"effective_coordination_number": 5.73, "oxygen_bond_angstrom": 2.24, "share_of_its_oxygens_on_Si": 0.31, "share_of_its_oxygens_on_Hf": 0.77}, "Ti": {"effective_coordination_number": 4.36, "oxygen_bond_angstrom": 1.873, "share_of_its_oxygens_on_Si": 0.38, "share_of_its_oxygens_on_Hf": 0.62}}, "Si_O_Si_bridges": 41, "oxygens_on_one_Si": 14, "O_O_bonds": 0}, "structure_from_the_learned_potentials": {"cell_angstrom": [10.5, 10.5, 29.0], "elements": "Si O O O O O O O O O Si O Si O O Si Si Si O O O O Si O O O O O Si O O Si O O O Si Si O O O O O O O O Si O Si O O Si Si Si O Si Si Si Si O O Si O O Si O O O Si O O Si O O O Hf Hf Hf O O Hf Hf O O O O Hf O O O Hf O O Hf O O O Hf O O Hf Hf Hf O Hf O O O O Hf O Hf O O O Hf Hf O O O O Hf O Hf O Hf O O O O Hf O O O O O O O Hf O O O O Hf Hf O O Ti Ti O O Ti Ti Ti Ti O O O Lu O Lu O O O O O O O", "tags": "10111111100010110000100100100100111111000100100010111111100011001100011121121111111122221112121212122121122122222111212221212212122211211121122211111111111111111111111", "positions_angstrom": [[6.469, 3.992, 11.689], [1.604, 3.578, 8.624], [9.067, 1.616, 9.583], [9.59, 1.413, 12.193], [2.69, 4.23, 14.171], [8.105, 9.75, 9.941], [6.337, 2.936, 15.947], [6.148, 4.677, 10.22], [5.562, 9.244, 10.38], [5.848, 6.997, 8.987], [1.526, 3.075, 7.091], [8.261, 9.441, 5.36], [9.024, 8.89, 14.295], [1.726, 1.472, 7.026], [0.506, 2.838, 10.732], [0.174, 7.818, 12.9], [8.939, 3.014, 6.006], [4.393, 4.19, 7.033], [9.164, 0.213, 7.483], [5.529, 4.785, 5.975], [4.209, 0.917, 10.578], [5.599, 0.946, 6.189], [9.341, 0.075, 5.866], [9.676, 9.164, 12.802], [7.541, 5.536, 7.544], [2.897, 3.779, 6.428], [5.349, 2.854, 11.899], [0.413, 10.182, 5.604], [8.28, 0.438, 8.804], [1.731, 8.045, 13.235], [4.138, 5.215, 8.266], [7.196, 8.347, 5.992], [0.092, 5.376, 9.6], [7.158, 7.768, 11.674], [0.652, 0.161, 10.226], [10.22, 1.416, 10.69], [1.345, 9.377, 9.469], [7.03, 0.568, 15.098], [1.435, 9.415, 7.844], [3.192, 10.084, 5.955], [8.231, 4.339, 5.303], [6.645, 7.765, 17.975], [5.116, 2.912, 7.729], [6.744, 0.899, 8.518], [8.538, 6.849, 9.617], [7.1, 5.345, 5.985], [7.702, 2.66, 7.03], [7.386, 6.855, 8.488], [2.861, 9.241, 10.039], [7.171, 6.848, 5.305], [1.078, 4.174, 9.998], [5.019, 5.712, 9.554], [4.25, 1.667, 12.011], [8.009, 3.504, 11.866], [4.287, 10.001, 9.788], [10.053, 6.79, 10.162], [7.029, 9.289, 11.105], [1.708, 10.411, 6.587], [7.702, 8.119, 7.522], [9.097, 1.572, 5.214], [7.654, 1.976, 15.636], [10.479, 3.679, 13.176], [4.488, 10.1, 8.184], [6.295, 1.896, 7.327], [0.446, 8.063, 9.73], [2.74, 2.18, 12.314], [5.653, 8.899, 6.01], [4.717, 10.113, 6.575], [10.487, 3.394, 6.517], [2.063, 4.684, 11.189], [9.107, 2.822, 12.9], [4.246, 6.31, 10.825], [4.617, 6.002, 23.785], [8.767, 2.27, 19.71], [1.873, 4.075, 16.049], [6.056, 9.505, 22.259], [5.185, 6.177, 18.304], [5.983, 4.263, 18.287], [8.823, 6.254, 19.602], [7.36, 0.62, 19.644], [2.377, 7.842, 19.516], [8.39, 2.634, 14.323], [6.377, 1.029, 18.013], [6.278, 6.075, 20.06], [2.175, 6.004, 23.734], [0.805, 2.504, 22.253], [9.868, 9.504, 23.785], [4.941, 0.755, 21.967], [1.057, 3.997, 18.115], [5.0, 2.384, 17.713], [3.547, 5.731, 19.438], [10.19, 7.754, 21.971], [3.561, 9.598, 16.886], [4.942, 7.753, 21.972], [1.14, 9.47, 20.208], [10.191, 4.255, 21.969], [7.739, 7.978, 19.713], [2.175, 2.504, 23.727], [0.819, 5.71, 16.29], [8.721, 4.252, 23.362], [6.058, 2.504, 22.264], [7.46, 4.209, 19.636], [9.868, 6.003, 23.785], [5.449, 6.933, 12.249], [2.759, 7.871, 15.794], [4.941, 4.252, 21.971], [2.217, 0.751, 21.772], [9.92, 7.42, 14.344], [0.806, 6.005, 22.259], [2.175, 9.507, 23.732], [3.469, 4.251, 23.359], [7.426, 2.506, 23.741], [7.469, 4.249, 21.778], [1.002, 2.269, 15.687], [2.377, 4.134, 19.705], [10.332, 5.846, 18.304], [7.469, 0.759, 21.778], [3.911, 7.772, 18.089], [7.468, 7.753, 21.777], [4.616, 9.503, 23.783], [3.469, 0.752, 23.357], [6.319, 2.548, 20.19], [6.055, 6.002, 22.261], [3.208, 9.895, 18.908], [3.47, 7.752, 23.361], [7.426, 9.507, 23.732], [3.785, 4.162, 16.688], [2.219, 4.255, 21.773], [8.677, 9.626, 19.267], [8.72, 7.753, 23.361], [9.869, 2.502, 23.782], [10.19, 0.753, 21.967], [6.175, 5.065, 12.9], [8.993, 4.204, 18.153], [4.616, 2.501, 23.786], [6.279, 9.465, 20.21], [9.026, 6.995, 16.913], [1.973, 0.738, 19.646], [7.426, 6.005, 23.734], [4.744, 8.7, 12.879], [4.755, 9.244, 15.25], [2.218, 7.753, 21.777], [0.806, 9.504, 22.257], [8.722, 0.753, 23.362], [7.522, 8.437, 14.737], [1.611, 10.003, 16.379], [1.766, 3.654, 12.682], [9.972, 2.63, 18.492], [10.242, 6.754, 11.778], [0.548, 1.056, 18.129], [5.887, 10.176, 13.958], [3.481, 8.039, 14.148], [7.383, 7.343, 16.344], [0.265, 0.767, 16.292], [1.048, 5.892, 20.056], [8.936, 1.772, 16.738], [4.313, 6.453, 13.975], [5.098, 4.589, 14.953], [0.945, 7.638, 18.189], [0.683, 7.923, 16.096], [6.993, 10.232, 12.425], [3.93, 1.057, 16.752], [9.749, 9.786, 15.432], [4.682, 0.881, 13.359], [6.11, 6.038, 16.202], [3.416, 2.446, 19.194], [0.907, 2.557, 20.153]]}, "structure_after_r2SCAN": {"cell_angstrom": [10.5, 10.5, 29.0], "elements": "Si O O O O O O O O O Si O Si O O Si Si Si O O O O Si O O O O O Si O O Si O O O Si Si O O O O O O O O Si O Si O O Si Si Si O Si Si Si Si O O Si O O Si O O O Si O O Si O O O Hf Hf Hf O O Hf Hf O O O O Hf O O O Hf O O Hf O O O Hf O O Hf Hf Hf O Hf O O O O Hf O Hf O O O Hf Hf O O O O Hf O Hf O Hf O O O O Hf O O O O O O O Hf O O O O Hf Hf O O Ti Ti O O Ti Ti Ti Ti O O O Lu O Lu O O O O O O O", "tags": "10111111100010110000100100100100111111000100100010111111100011001100011121121111111122221112121212122121122122222111212221212212122211211121122211111111111111111111111", "positions_angstrom": [[6.162, 4.041, 11.739], [1.604, 3.578, 8.624], [9.05, 1.657, 9.516], [9.413, 1.43, 12.106], [2.213, 4.191, 14.153], [8.057, 9.786, 9.983], [5.801, 3.099, 15.53], [5.99, 4.726, 10.259], [5.537, 9.651, 10.591], [5.848, 6.997, 8.987], [1.526, 3.075, 7.091], [8.261, 9.441, 5.36], [8.176, 9.265, 13.579], [1.726, 1.472, 7.026], [0.399, 2.864, 10.706], [-0.327, 7.881, 12.706], [8.939, 3.014, 6.006], [4.393, 4.19, 7.033], [9.164, 0.213, 7.483], [5.529, 4.785, 5.975], [3.927, 1.137, 10.355], [5.599, 0.946, 6.189], [9.341, 0.075, 5.866], [9.351, 9.201, 12.24], [7.541, 5.536, 7.544], [2.897, 3.779, 6.428], [4.941, 3.002, 11.894], [0.413, 10.182, 5.604], [8.28, 0.438, 8.804], [1.234, 8.094, 13.04], [4.138, 5.215, 8.266], [7.196, 8.347, 5.992], [0.03, 5.363, 9.474], [6.877, 7.725, 11.6], [0.602, 0.171, 10.191], [10.154, 1.413, 10.658], [1.329, 9.371, 9.478], [6.346, 0.608, 15.077], [1.435, 9.415, 7.844], [3.192, 10.084, 5.955], [8.231, 4.339, 5.303], [5.677, 7.836, 17.692], [5.116, 2.912, 7.729], [6.744, 0.899, 8.518], [8.51, 6.891, 9.607], [7.1, 5.345, 5.985], [7.702, 2.66, 7.03], [7.386, 6.855, 8.488], [2.855, 9.285, 10.042], [7.171, 6.848, 5.305], [1.006, 4.187, 9.961], [4.941, 5.779, 9.552], [3.933, 1.733, 11.868], [7.665, 3.449, 11.843], [4.225, 10.141, 9.78], [10.026, 6.762, 10.106], [7.029, 9.292, 11.181], [1.708, 10.411, 6.587], [7.702, 8.119, 7.522], [9.097, 1.572, 5.214], [7.003, 2.056, 15.412], [10.107, 3.712, 13.102], [4.488, 10.1, 8.184], [6.295, 1.896, 7.327], [0.465, 8.034, 9.757], [2.421, 2.125, 12.299], [5.653, 8.899, 6.01], [4.717, 10.113, 6.575], [10.487, 3.394, 6.517], [1.911, 4.691, 11.21], [8.797, 2.779, 12.828], [4.08, 6.429, 10.74], [3.493, 6.052, 23.524], [7.671, 2.396, 19.434], [1.072, 4.291, 15.893], [4.932, 9.555, 21.998], [4.089, 6.201, 17.96], [5.153, 4.29, 17.989], [7.747, 6.256, 19.314], [6.453, 0.622, 19.43], [1.44, 7.983, 19.302], [8.023, 2.43, 14.18], [5.565, 1.047, 17.766], [5.216, 6.112, 19.782], [1.051, 6.054, 23.473], [-0.319, 2.554, 21.992], [8.744, 9.554, 23.524], [3.817, 0.805, 21.706], [0.165, 4.121, 17.818], [4.186, 2.43, 18.057], [2.508, 5.86, 19.242], [9.066, 7.804, 21.71], [2.696, 9.748, 16.759], [3.818, 7.803, 21.711], [0.092, 9.55, 19.942], [9.067, 4.305, 21.708], [6.64, 8.003, 19.465], [1.051, 2.555, 23.466], [-0.086, 5.823, 15.956], [7.598, 4.303, 23.101], [4.935, 2.554, 22.002], [6.577, 4.43, 19.36], [8.744, 6.054, 23.524], [5.148, 6.963, 12.292], [1.973, 8.009, 15.555], [3.817, 4.303, 21.71], [1.093, 0.802, 21.51], [9.149, 7.706, 14.0], [-0.318, 6.055, 21.998], [1.051, 9.558, 23.471], [2.345, 4.302, 23.098], [6.302, 2.557, 23.48], [6.345, 4.3, 21.517], [0.29, 2.409, 15.496], [1.328, 4.264, 19.49], [9.387, 5.951, 18.02], [6.345, 0.81, 21.517], [3.014, 7.889, 17.897], [6.344, 7.804, 21.516], [3.492, 9.553, 23.522], [2.345, 0.802, 23.096], [5.084, 2.513, 19.873], [4.932, 6.053, 22.0], [2.242, 9.941, 18.786], [2.346, 7.802, 23.1], [6.302, 9.558, 23.471], [2.916, 4.677, 16.676], [1.095, 4.306, 21.512], [7.707, 9.607, 19.143], [7.596, 7.804, 23.1], [8.746, 2.553, 23.521], [9.066, 0.804, 21.706], [5.847, 5.115, 12.944], [8.113, 4.293, 17.895], [3.493, 2.552, 23.524], [5.239, 9.527, 19.939], [8.23, 7.194, 16.73], [0.936, 0.812, 19.39], [6.302, 6.055, 23.473], [4.377, 8.682, 12.866], [4.062, 9.35, 15.232], [1.094, 7.804, 21.516], [-0.318, 9.554, 21.996], [7.598, 0.804, 23.101], [6.824, 8.493, 14.55], [0.753, 10.119, 16.186], [1.411, 3.604, 12.621], [9.01, 2.691, 18.275], [10.011, 6.608, 11.707], [-0.38, 1.152, 17.861], [5.343, 10.03, 14.062], [2.877, 8.052, 14.0], [6.567, 7.453, 16.135], [-0.556, 0.927, 15.941], [-0.084, 5.872, 19.824], [8.165, 1.879, 16.606], [3.683, 6.459, 13.795], [4.433, 4.582, 14.824], [0.125, 7.656, 17.904], [-0.176, 8.086, 15.794], [7.22, 9.917, 12.791], [3.076, 1.175, 16.864], [8.962, 10.119, 14.796], [4.503, 0.767, 13.012], [5.399, 6.105, 15.93], [2.377, 2.53, 19.165], [-0.188, 2.641, 19.884]]}, "run_times": ["melt and quench of 2 cells with the learned potential PET-MAD, 64 runs (167 atoms): 2,076 to 5,847 s each on 4 vCPUs (AMD EPYC, Intel Xeon).", "r²SCAN relaxation, 128 runs (167 atoms): 122 to 1,165 s each on 16 vCPUs (AMD EPYC, Intel Xeon).", "HSE06 single point, 4 runs (167 atoms): 754 to 1,381 s each on 16 vCPUs (Intel Xeon)."]}